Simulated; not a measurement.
{"formula": "Zr2P3S", "space_group": "P4mm", "property": "plasma frequency and Fermi velocity", "method": {"name": "r²SCAN", "program": "The DFT code and BoltzTraP2 26.3.1", "known_error": "In our tests on 28 metals, its plasma frequencies missed the measured ones by 13% in the median and were mostly too high, most of all in the magnets Fe and FeSn, at 1.7 and 2.6 times the measured."}, "notes": ["BoltzTraP2 interpolated the bands from 195 irreducible k-points. The sums over the Fermi surface are at 300 K, without spin–orbit coupling. The plasma frequency is Drude's, unscreened. All electrons are taken to have one mean free path λ, which isn't calculated. Correlations that make electrons heavier are left out."], "structure": {"cell": {"a": 3.603, "c": 7.849}, "sites": [["Zr", "1a", 0, 0, 0], ["Zr", "1b", 0.5, 0.5, 0.4688], ["P", "1a", 0, 0, 0.3558], ["P", "2c", 0.5, 0, 0.7363], ["S", "1b", 0.5, 0.5, 0.1105]], "relaxed_in": "r²SCAN", "starting_structure": "a calculated one from the Materials Project"}, "values": {"plasma_frequency_eV": 4.93, "rms_fermi_velocity_1e5_m_per_s": 9.29, "resistivity_times_mean_free_path_1e-16_ohm_m2": 20.3, "lowest_plasma_frequency_eV": 1.12, "highest_plasma_frequency_eV": 5.99, "resistivity_times_mean_free_path_along_best_axis_1e-16_ohm_m2": 13.9, "resistivity_times_mean_free_path_along_worst_axis_1e-16_ohm_m2": 262}, "ground_state": {"method": "r²SCAN", "program": "dft", "energy_above_hull_meV_per_atom": 37, "magnetic_order": "none"}, "notes_on_the_results": {"notes": ["The plasma frequency is 5.99 eV in the ab plane and 1.12 along c, with a root mean square of 4.93. On their own k-mesh, these sums have 0.18 states per eV and atom at the Fermi level.", "The resistivity times λ is 13.9 × 10⁻¹⁶ Ω m² in the ab plane and 262 along c, with a harmonic mean of 20.3."]}, "run_times": {"this_property": ["r²SCAN single point with band energies, 3 runs (6 atoms, 432 k-points): from 11 s (bands at 75 k-points) to 27 s (bands at 320 k-points) on 4 vCPUs (AMD EPYC), summing to 54 s.", "BoltzTraP2, band interpolation and Boltzmann transport, 2 runs (6 atoms, 3 bands): 6 s (195 irreducible k-points) and 9 s (75 irreducible k-points) on 4 vCPUs.", "Together these used 4.6 vCPU-minutes."]}}